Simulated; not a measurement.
{"formula": "Na2UF6", "space_group": "P-3", "property": "Bader charges", "method": {"name": "r²SCAN+U (U = 1 eV on uranium), with Bader's analysis of the density", "program": "our DFT code", "known_error": "In our tests on over 100 crystals, our DFT code's and VASP's mean charges of an element differed by 0.01 e in the median, and by about 0.3 e at most, in perchlorates, where our DFT code's match a calculation with all the electrons."}, "notes": ["A Bader charge is not an oxidation state: in a salt it's usually smaller, and in an alloy it also counts how the atoms share the space.", "Our own script averages the atoms' charges, and gives any maximum of the density on a bond between two like atoms of a non-metal or metalloid to those atoms.", "The values leave out spin–orbit coupling.", "The remaining notes are on the crystal's structure and ground state.", "The ground state's moments on uranium are the spins alone, without the orbital moments that spin–orbit coupling brings. The real moments on uranium, and their order, may be quite different, or they may vanish.", "In our tests on UO₂, CeO₂ and CeF₃, the gap in r²SCAN+U was about 1 to 3 eV too narrow (against the measured gaps in Chen and Kaltsoyannis, J. Phys. Chem. C 126, 11426, 2022; Lukens et al., Chemical Science, 2023; and Itoh et al., Journal of Luminescence, 2009).", "With spin–orbit coupling a gap in r²SCAN+U is usually too narrow, so it needn't be nearer the real one than the gap without.", "r²SCAN+U can choose the wrong magnetic order, or give one to a crystal that really has none."], "caution": "The crystal's structure or ground state is in some doubt; see the notes after the results.", "structure": {"cell": {"a": 6.085, "c": 7.165}, "sites": [["Na", "1a", 0, 0, 0], ["Na", "1b", 0, 0, 0.5], ["Na", "2d", "1/3", "2/3", 0.1255], ["U", "2d", "1/3", "2/3", 0.6428], ["F", "6g", 0.0841, 0.3917, 0.393], ["F", "6g", 0.0925, 0.384, 0.8559]], "relaxed_in": "r²SCAN+U (U = 1 eV on uranium)", "starting_structure": "a measured one from the Crystallography Open Database"}, "values": {"mean_charges_e": {"Na": 0.91, "U": 2.9, "F": -0.79}, "mean_basin_volumes_Å3": {"Na": 8.4, "U": 15.0, "F": 13.8}}, "ground_state": {"method": "r²SCAN+U", "program": "our DFT code", "energy_above_hull_meV_per_atom": 0, "magnetic_order": "antiferromagnetic", "kind_of_order_is_decided_in_this_method": false}, "notes_on_the_results": {"notes": ["The remaining notes are on the crystal's structure and ground state.", "The crystal's relaxation began in space group P3 with 18 atoms in the primitive cell, and ended within 0.03 Å of the higher symmetry of space group P-3.", "The magnetic order is undecided, since the lowest states are too close to rank with confidence.", "The gap depends on the order: in r²SCAN+U and on the same k-points, another state, with a net moment of 2.0 μB per formula unit, has a gap that is 0.14 eV narrower."]}, "run_times": {"this_property": ["Our DFT code, r²SCAN+U single point with Bader charges (18 atoms, 180 k-points, spin-polarised): 37 s on 16 vCPUs (AMD EPYC)."]}}